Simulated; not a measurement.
{"material": "amorphous SiO₂/largely crystalline HfO₂ with an oxide layer of 50% Gd and 50% Nb", "family": "dipole layers between amorphous silica and largely crystalline hafnia", "design": {"dopant": "Nb", "codopant": "Gd", "share": 50}, "added_cations_1e14_per_cm2": {"Gd": 3.63, "Nb": 3.63}, "method": "Learned potentials made this structure. NEP89 quenched the two films, and PET-MAD relaxed them, and then, with every mass set to 25 u, melted the middle of the stack at 5000 K, held it at 3200 K for 4.5 ps, cooled it to 1400 K in 9 ps and then to 100 K, and relaxed it. r²SCAN in VASP at 420 eV (PAW, Γ point, dipole correction) then relaxed it for up to 12 steps, towards 0.12 eV/Å. Atoms tagged 0 stayed where the potentials put them, and those tagged 2 moved as one body. A threshold shift is the vacuum step of a blank, which is the same stack with a layer of HfO₂, less this stack's. The learned potential is poor for open 4f shells, so it melted Y in place of Gd, and only the DFT relaxation tells the two apart. There Gd is trivalent, with its 4f electrons held in the core, so their levels are left out of the gap. Our DFT code has no PAW file of Eu, Gd or Yb with 4f in the core, so VASP calculated these cells. The undoped ones are our DFT code's.", "check_against_measurements": "This method missed its check: for six elements, differences between mean shifts were 0.32 V off, where 0.25 was allowed and predicting no change gives 0.44. That supports a large change's direction, and not its size. The other quantities are unchecked. Measured with Gd alone, in other stacks: about −0.35 V from a cap of unknown dose, though +0.11 V without the gate's silicon overlayer (Caraveo-Frescas et al., Applied Physics Letters, 2012). No measured shift was compared for Nb.", "limits": "There is no silicon channel, gate metal or fixed charge, and the layer was put at the interface by hand. The potentials have no explicit long-range electrostatics. PET-MAD's energies favour large dipoles more than r²SCAN's do, so it probably exaggerates differences between layers. The slab's free faces can set its gap. The melt's height is fixed by an assumed volume for each oxide, which the added thickness mostly repeats.", "note": "This is one small glass. Its step scatters from glass to glass by 0.6 to 1.2 V, depending on the layer, so only the mean of many is a prediction. A state's shares are of its weight inside VASP's PAW spheres, and another division would give other shares.", "zero_of_the_shifts": "The blank only adds HfO₂ to HfO₂, which should shift nothing, yet its vacuum step lies 0.26 ± 0.05 V from that of the stack with no layer, for an unknown cause. So the zero of these shifts is unsure by about that much, and those from the blank were mostly more negative than the measured ones. This layer's mean shift is negative from the blank and positive from the stack with no layer, so the calculation doesn't show which way it moves a threshold.", "threshold_shift_of_all_cells_V": {"mean": -0.213, "standard_error": 0.074, "cells": 127, "mean_from_the_stack_with_no_layer": 0.05}, "r2SCAN": {"vacuum_step_hafnia_less_silica_eV": -0.298, "slab_gap_eV": 2.502, "highest_filled_state_shares": {"Si": 0.0, "O": 0.92, "Hf": 0.08, "Nb": 0.0, "Gd": 0.0}, "lowest_empty_state_shares": {"Si": 0.0, "O": 0.18, "Hf": 0.03, "Nb": 0.76, "Gd": 0.02}, "threshold_shift_V": -0.862, "largest_force_left_eV_per_angstrom": 0.1, "dopants": {"Gd": {"effective_coordination_number": 6.32, "oxygen_bond_angstrom": 2.352, "share_of_its_oxygens_on_Si": 0.17, "share_of_its_oxygens_on_Hf": 0.65}, "Nb": {"effective_coordination_number": 4.71, "oxygen_bond_angstrom": 1.953, "share_of_its_oxygens_on_Si": 0.06, "share_of_its_oxygens_on_Hf": 0.59}}, "Si_O_Si_bridges": 45, "oxygens_on_one_Si": 6, "O_O_bonds": 0}, "structure_from_the_learned_potentials": {"cell_angstrom": [10.5, 10.5, 30.0], "elements": "Si Si O O Si O Si O Si Si O O O O O O Si O O Si O O Si O O O O O Si O O O O Si O O Si Si O O Si O Si Si O O Si Si O O O O O O Si O O O O O O O Si O O Si O Si Si O O Si O O O O O O Hf O Hf O O O Hf O O O O O O O Hf O O Hf O O O Hf O Hf Hf Hf Hf O Hf O Hf Hf O Hf O O O O O Hf O O Hf Hf O O Hf Hf O O O O O O O O O Hf Hf O O O Hf O Hf Hf Nb Nb O O O O O Gd O O O O O O Gd O Gd O Nb Nb O O O Gd", "tags": "010100001110000111011110010011111110011000011100010101100011100111101110222111122111211111221222111121221221211221212112212121111211122211211112111111111111111111111111", "positions_angstrom": [[4.026, 0.804, 6.253], [8.814, 4.614, 10.49], [7.85, 9.579, 5.407], [7.855, 6.051, 13.599], [6.425, 9.243, 6.164], [7.815, 1.216, 8.621], [9.622, 6.257, 6.082], [5.628, 2.714, 8.9], [4.991, 7.861, 11.201], [2.693, 2.471, 10.948], [1.636, 5.512, 11.957], [0.784, 2.546, 5.562], [5.471, 4.987, 5.613], [0.204, 5.222, 5.382], [9.85, 6.064, 7.701], [5.918, 7.63, 9.868], [6.955, 2.158, 9.667], [1.864, 9.78, 9.489], [6.724, 6.075, 7.674], [6.591, 6.258, 9.301], [10.22, 4.461, 9.728], [3.586, 3.705, 10.39], [0.635, 4.301, 12.361], [9.876, 7.841, 5.735], [8.093, 5.905, 5.572], [4.604, 9.43, 11.464], [2.8, 4.302, 5.501], [1.184, 4.244, 7.575], [7.208, 7.519, 13.356], [6.47, 1.599, 11.102], [1.706, 6.054, 9.299], [2.124, 1.835, 9.577], [7.591, 2.874, 13.308], [4.67, 3.98, 9.207], [5.583, 5.129, 9.842], [3.598, 0.368, 7.786], [8.024, 10.09, 8.53], [2.066, 6.573, 10.795], [8.02, 5.972, 10.09], [4.524, 2.376, 6.097], [1.084, 0.961, 5.865], [5.212, 10.276, 5.78], [9.383, 9.387, 5.977], [8.682, 9.693, 11.533], [9.493, 4.485, 12.011], [3.599, 1.435, 11.814], [1.238, 4.073, 5.963], [2.177, 0.593, 8.575], [4.113, 4.438, 7.754], [7.032, 4.462, 15.729], [6.049, 7.687, 5.766], [3.6, 7.019, 10.997], [2.629, 0.649, 5.384], [8.013, 9.542, 10.049], [7.072, 1.448, 12.638], [6.734, 9.429, 7.767], [9.28, 9.691, 7.582], [1.032, 0.646, 7.453], [7.931, 3.377, 10.067], [1.406, 2.977, 11.822], [1.048, 7.786, 11.016], [10.432, 10.447, 5.284], [4.257, 4.004, 6.196], [8.394, 0.539, 12.366], [6.847, 8.202, 14.807], [1.189, 9.375, 10.905], [10.227, 9.923, 11.154], [0.467, 5.274, 8.595], [3.622, 10.39, 12.343], [8.245, 8.421, 12.441], [6.048, 0.633, 13.534], [6.55, 6.152, 6.08], [5.483, 9.813, 23.905], [7.949, 8.394, 22.562], [2.934, 9.937, 24.018], [9.431, 3.219, 15.857], [1.156, 0.877, 15.238], [0.229, 1.151, 22.001], [8.557, 4.308, 14.252], [10.456, 9.964, 24.061], [9.785, 1.39, 23.708], [7.007, 1.46, 18.474], [0.145, 8.382, 21.986], [5.034, 3.583, 17.807], [9.552, 4.728, 23.575], [3.169, 5.212, 18.819], [9.539, 1.317, 17.84], [4.348, 3.268, 20.26], [6.623, 10.197, 20.215], [0.091, 4.61, 21.896], [3.045, 6.594, 23.945], [7.973, 4.542, 22.391], [5.745, 1.719, 20.043], [0.549, 3.053, 23.854], [8.418, 6.42, 24.036], [6.705, 9.998, 22.335], [6.414, 9.33, 17.43], [3.859, 8.237, 15.956], [5.383, 4.988, 21.946], [3.019, 2.959, 18.8], [5.513, 1.338, 22.099], [5.813, 8.316, 19.576], [4.188, 8.276, 23.456], [1.878, 3.049, 22.329], [0.442, 2.106, 16.612], [2.701, 8.303, 22.042], [1.59, 10.0, 22.411], [9.21, 2.49, 20.319], [4.24, 1.09, 23.709], [9.737, 7.904, 20.116], [1.813, 6.469, 16.815], [9.61, 8.069, 23.613], [0.358, 6.48, 23.917], [3.858, 8.408, 18.824], [2.778, 4.842, 22.101], [9.487, 9.997, 19.832], [5.766, 1.78, 24.716], [5.558, 4.885, 19.708], [1.62, 10.161, 20.261], [8.636, 3.0, 24.417], [6.914, 6.368, 22.518], [0.15, 1.257, 19.844], [8.024, 0.91, 22.987], [1.615, 2.88, 20.244], [4.308, 4.977, 23.61], [8.78, 4.422, 20.37], [1.061, 6.63, 20.363], [4.054, 1.094, 19.077], [6.219, 6.641, 20.516], [3.464, 3.054, 23.779], [5.557, 6.672, 18.043], [5.268, 8.614, 21.669], [4.243, 5.545, 15.99], [5.537, 6.806, 23.892], [2.718, 1.185, 22.187], [1.672, 6.504, 22.347], [8.056, 10.226, 18.359], [9.105, 9.104, 16.769], [5.996, 4.333, 24.396], [6.815, 3.39, 20.44], [2.763, 10.106, 18.604], [8.783, 6.453, 21.011], [1.136, 5.625, 18.656], [6.825, 2.847, 23.477], [3.811, 6.915, 17.188], [0.038, 7.94, 16.42], [10.079, 4.434, 18.734], [7.495, 4.954, 18.752], [3.687, 10.138, 13.972], [2.095, 9.902, 12.116], [1.092, 8.448, 14.882], [7.446, 7.289, 16.832], [3.568, 0.167, 16.599], [1.5, 9.297, 17.201], [9.442, 6.535, 15.917], [0.431, 4.322, 13.97], [1.577, 1.394, 18.225], [7.892, 8.151, 19.025], [2.265, 4.782, 15.26], [1.746, 3.652, 17.039], [8.005, 3.177, 17.565], [5.813, 7.349, 12.496], [2.311, 9.904, 15.411], [5.318, 3.499, 15.928], [3.801, 3.275, 14.884], [10.441, 7.322, 18.313], [6.13, 1.87, 15.977], [5.569, 10.176, 15.42]]}, "structure_after_r2SCAN": {"cell_angstrom": [10.5, 10.5, 30.0], "elements": "Si Si O O Si O Si O Si Si O O O O O O Si O O Si O O Si O O O O O Si O O O O Si O O Si Si O O Si O Si Si O O Si Si O O O O O O Si O O O O O O O Si O O Si O Si Si O O Si O O O O O O Hf O Hf O O O Hf O O O O O O O Hf O O Hf O O O Hf O Hf Hf Hf Hf O Hf O Hf Hf O Hf O O O O O Hf O O Hf Hf O O Hf Hf O O O O O O O O O Hf Hf O O O Hf O Hf Hf Nb Nb O O O O O Gd O O O O O O Gd O Gd O Nb Nb O O O Gd", "tags": "010100001110000111011110010011111110011000011100010101100011100111101110222111122111211111221222111121221221211221212112212121111211122211211112111111111111111111111111", "positions_angstrom": [[4.026, 0.804, 6.253], [8.79, 4.641, 10.44], [7.85, 9.579, 5.407], [7.804, 6.052, 13.327], [6.425, 9.243, 6.164], [7.815, 1.216, 8.621], [9.622, 6.257, 6.082], [5.628, 2.714, 8.9], [4.966, 7.901, 11.094], [2.702, 2.505, 10.89], [1.627, 5.478, 11.927], [0.784, 2.546, 5.562], [5.471, 4.987, 5.613], [0.204, 5.222, 5.382], [9.85, 6.064, 7.701], [5.88, 7.65, 9.765], [6.964, 2.17, 9.645], [1.892, 9.765, 9.467], [6.724, 6.075, 7.674], [6.588, 6.274, 9.282], [10.222, 4.46, 9.72], [3.561, 3.764, 10.349], [0.597, 4.262, 12.264], [9.876, 7.841, 5.735], [8.093, 5.905, 5.572], [4.516, 9.463, 11.245], [2.8, 4.302, 5.501], [1.184, 4.244, 7.575], [7.191, 7.543, 13.262], [6.498, 1.627, 11.077], [1.67, 6.1, 9.298], [2.127, 1.858, 9.532], [7.58, 2.945, 13.233], [4.686, 3.993, 9.2], [5.604, 5.133, 9.84], [3.598, 0.368, 7.786], [8.024, 10.09, 8.53], [2.08, 6.571, 10.798], [8.025, 6.018, 10.059], [4.524, 2.376, 6.097], [1.084, 0.961, 5.865], [5.212, 10.276, 5.78], [9.383, 9.387, 5.977], [8.694, 9.746, 11.498], [9.469, 4.486, 11.944], [3.673, 1.502, 11.709], [1.238, 4.073, 5.963], [2.177, 0.593, 8.575], [4.113, 4.438, 7.754], [7.073, 4.624, 15.578], [6.049, 7.687, 5.766], [3.623, 6.973, 10.973], [2.629, 0.649, 5.384], [7.977, 9.547, 10.043], [7.156, 1.493, 12.589], [6.734, 9.429, 7.767], [9.28, 9.691, 7.582], [1.032, 0.646, 7.453], [7.922, 3.417, 9.979], [1.393, 2.953, 11.749], [1.141, 7.819, 11.112], [10.432, 10.447, 5.284], [4.257, 4.004, 6.196], [8.524, 0.667, 12.245], [6.823, 8.095, 14.745], [1.202, 9.398, 10.884], [10.218, 9.884, 11.028], [0.467, 5.274, 8.595], [3.639, 10.45, 12.19], [8.248, 8.521, 12.45], [6.208, 0.549, 13.432], [6.55, 6.152, 6.08], [5.444, 9.789, 23.538], [7.909, 8.37, 22.195], [2.894, 9.913, 23.651], [9.36, 3.186, 15.644], [1.106, 0.902, 14.929], [0.194, 1.136, 21.643], [8.591, 4.413, 14.133], [10.417, 9.94, 23.694], [9.745, 1.366, 23.341], [6.924, 1.315, 18.121], [0.127, 8.34, 21.638], [5.0, 3.566, 17.502], [9.512, 4.704, 23.208], [3.119, 5.179, 18.509], [9.519, 1.257, 17.549], [4.324, 3.246, 19.916], [6.602, 10.173, 19.902], [0.058, 4.582, 21.531], [3.005, 6.57, 23.578], [7.934, 4.518, 22.024], [5.696, 1.69, 19.687], [0.509, 3.029, 23.487], [8.378, 6.396, 23.669], [6.665, 9.974, 21.968], [6.346, 9.21, 17.291], [3.825, 8.258, 15.64], [5.374, 4.914, 21.586], [2.981, 2.928, 18.485], [5.473, 1.314, 21.732], [5.768, 8.311, 19.266], [4.148, 8.252, 23.089], [1.838, 3.025, 21.962], [0.39, 2.111, 16.318], [2.661, 8.279, 21.675], [1.55, 9.976, 22.044], [9.166, 2.473, 19.972], [4.2, 1.066, 23.342], [9.724, 7.863, 19.781], [1.788, 6.456, 16.509], [9.571, 8.045, 23.246], [0.318, 6.456, 23.55], [3.812, 8.421, 18.504], [2.739, 4.818, 21.734], [9.469, 9.949, 19.519], [5.726, 1.756, 24.349], [5.499, 4.893, 19.369], [1.565, 10.144, 19.913], [8.596, 2.976, 24.05], [6.874, 6.344, 22.151], [0.099, 1.23, 19.508], [7.984, 0.886, 22.62], [1.576, 2.851, 19.896], [4.268, 4.953, 23.243], [8.767, 4.421, 20.037], [1.044, 6.628, 19.975], [3.998, 1.064, 18.786], [6.186, 6.626, 20.215], [3.425, 3.03, 23.412], [5.47, 6.604, 17.846], [5.21, 8.618, 21.315], [4.294, 5.58, 15.694], [5.497, 6.782, 23.525], [2.678, 1.161, 21.82], [1.632, 6.48, 21.98], [8.037, 10.132, 18.073], [9.042, 9.04, 16.456], [5.957, 4.309, 24.029], [6.809, 3.378, 19.909], [2.703, 10.103, 18.269], [8.802, 6.424, 20.71], [1.094, 5.57, 18.31], [6.786, 2.823, 23.11], [3.754, 6.942, 16.912], [-0.022, 7.879, 16.052], [10.054, 4.382, 18.41], [7.51, 5.078, 18.402], [3.779, 10.157, 13.783], [2.06, 10.072, 12.06], [1.067, 8.428, 14.518], [7.474, 6.978, 16.736], [3.504, 0.171, 16.345], [1.448, 9.234, 16.883], [9.476, 6.387, 15.476], [0.383, 4.252, 13.863], [1.538, 1.373, 17.894], [7.881, 8.101, 18.786], [2.313, 4.79, 14.935], [1.721, 3.638, 16.725], [7.934, 3.097, 17.373], [5.796, 7.476, 12.396], [2.253, 9.902, 15.088], [5.358, 3.567, 15.612], [3.845, 3.288, 14.533], [10.284, 7.182, 17.939], [6.222, 1.949, 15.7], [5.588, 10.099, 15.29]]}, "run_times": ["melt and quench of 2 cells with the learned potential PET-MAD, 64 runs (168 atoms): 2,176 to 6,065 s each on 4 vCPUs (AMD EPYC, Intel Xeon).", "r²SCAN relaxation in VASP, 128 runs (168 atoms): 936 to 8,833 s each on 16 vCPUs (AMD EPYC, Intel Xeon).", "HSE06 single point in VASP, 4 runs (168 atoms): 1,689 to 2,091 s each on 16 vCPUs (AMD EPYC)."]}